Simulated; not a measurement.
{"formula": "LaRh5Ge2", "space_group": "Immm", "property": "relaxed structure and formation energy", "method": {"name": "r²SCAN", "program": "dft", "known_error": "On alloys and other crystals with few anions or none in our tests, it missed measured formation enthalpies by 0.05 eV per atom and volumes by 1.5% on average. Its competing phases and elements may have used any of our builds. Put on one zero, their energies agreed within 0.13 meV per atom in nine of ten, but about one magnetic run in fifty ended in another state."}, "notes": ["A learned potential took the relaxation's first steps, and DFT finished it. No distortion of lower symmetry was looked for, except any that an order of spins or orbitals brings, so the crystal may be unstable against one.", "The hull is built from a list of measured and predicted phases of these elements, in the same method. Most of those were relaxed by a learned potential and then loosely by DFT, which in a few left the potential's cell as it was.", "In our tests the cohesive energies of 22 transition metals missed by 0.4 eV per atom on average, and a compound carries its elements' errors in proportion.", "The states at the Fermi level are averaged over about 0.1 eV.", "A label such as Rh1 counts that element's sites, in the structure's order.", "The formation energy is relative to double hcp La, fcc Rh and diamond Ge.", "Our list of phases has no other structure of this formula, so none was compared."], "values": {"formation_energy_eV_per_atom": -0.63, "energy_above_hull_meV_per_atom": 53, "cohesive_energy_eV_per_atom": 5.49, "band_gap_eV": 0.0, "states_at_fermi_level_per_eV_per_atom": 0.62, "unenhanced_sommerfeld_coefficient_mJ_per_K2_per_mol_of_atoms": 1.45, "density_g_per_cm3": 9.89, "volume_Å3_per_atom": 16.77, "magnetic_order": "none", "dimensions_of_bonding": 3, "is_polar": false, "nearest_neighbours_Å": {"Rh–Ge": 2.37, "La–Rh": 3.21}, "neighbours": {"La": "14 Rh (8 at 3.21, 2 at 3.45 and 4 at 3.78 Å), 4 Ge at 3.25 Å and 2 La at 3.93 Å", "Rh1": "2 Ge at 2.37 Å (180° apart), 8 Rh at 2.78 Å and 2 La at 3.45 Å", "Rh2": "3 Ge (1 at 2.39 and 2 at 2.56 Å), 6 Rh at 2.70 to 2.97 Å and 2 La at 3.21 Å", "Ge": "7 Rh (1 at 2.37, 2 at 2.39 and 4 at 2.56 Å) and 2 La at 3.25 Å"}, "shortest_distances_of_other_pairs_Å": {"Ge–Ge": 3.93}, "lowest_mixture_of_other_formulas": [{"formula": "LaRh3Ge2", "space_group": "Imma", "share_of_atoms": 0.75, "formation_energy_eV_per_atom": -0.911, "structure_is_by_analogy": true}, {"formula": "Rh", "share_of_atoms": 0.25}], "energy_above_that_mixture_meV_per_atom": 53}, "structure": {"cell": {"a": 3.927, "b": 6.892, "c": 9.913}, "sites": [["La", "2a", 0, 0, 0], ["Rh", "2d", 0.5, 0, 0.5], ["Rh", "8l", 0, 0.1959, 0.3558], ["Ge", "4j", 0.5, 0, 0.261]], "relaxed_in": "r²SCAN", "before_relaxation": {"source": "a calculated one from the Alexandria database", "space_group": "Immm", "cell": {"a": 3.937, "b": 6.958, "c": 10.015}, "sites": [["La", "2a", 0, 0, 0], ["Rh", "2d", 0.5, 0, 0.5], ["Rh", "8l", 0, 0.1971, 0.3569], ["Ge", "4j", 0.5, 0, 0.2605]]}}, "notes_on_the_results": {"notes": ["No lower state came from starting with parallel or opposed spins."]}, "run_times": {"relaxation_and_ground_state": ["The learned potential PET-MAD, first guess at the structure, which DFT may not use (8 atoms): 10 s on 4 vCPUs (AMD EPYC).", "r²SCAN single point, 9 runs (8 atoms): from 10 s (288 k-points, light settings) to 23 s (288 k-points, spin-polarised, light settings) on 4 vCPUs (AMD EPYC), summing to 2.6 min.", "r²SCAN single point, 2 runs (spin-polarised, light settings): 9 s (8 atoms, 288 k-points) and 10 s (16 atoms, 144 k-points) on 16 vCPUs (AMD EPYC).", "r²SCAN relaxation (8 atoms, 288 k-points, 4 steps): 8 s on 16 vCPUs (AMD EPYC).", "r²SCAN single point with band energies (8 atoms, 320 k-points, bands at 286 k-points): 12 s on 16 vCPUs (AMD EPYC).", "Together these used 21 vCPU-minutes."]}}